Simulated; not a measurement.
{"formula": "Ba3CeRu2O9", "space_group": "P6_3/mmc", "property": "a calculation that gave no result", "of": {"calculation": "the dielectric response"}, "method": {"name": "the dielectric response, for the crystal as relaxed in r²SCAN", "program": "dft"}, "notes": ["Perturbation theory here doesn't take r²SCAN with spin. So this calculation moves atoms for the vibrations and the Born charges, and takes the electronic permittivity from HSE06, or failing that from PBEsol. It also repeats the whole in PBEsol, for comparison. But where the gap on the k-mesh is under 0.3 eV, it first relaxes the crystal again, with a U or in PBEsol, and in PBEsol perturbation theory gives everything.", "The remaining notes are on the crystal's structure and ground state.", "r²SCAN can choose the wrong magnetic order, or give one to a crystal that really has none."], "caution": "The crystal's structure or ground state is in some doubt; see the notes after the results.", "structure": {"cell": {"a": 5.907, "c": 14.654}, "sites": [["Ba", "2b", 0, 0, 0.25], ["Ba", "4f", "1/3", "2/3", 0.1002], ["Ce", "2a", 0, 0, 0], ["Ru", "4f", "1/3", "2/3", 0.6658], ["O", "6h", 0.5096, 0.0192, 0.25], ["O", "12k", 0.1756, 0.3512, 0.5886]], "relaxed_in": "r²SCAN", "starting_structure": "a measured one from the Crystallography Open Database"}, "ground_state": {"method": "r²SCAN", "program": "dft", "energy_above_hull_meV_per_atom": 0, "magnetic_order": "antiferromagnetic", "kind_of_order_is_decided_in_this_method": false}, "notes_on_the_results": {"notes": ["It was stopped before it finished.", "The remaining notes are on the crystal's structure and ground state.", "The magnetic order is undecided, since the lowest states are too close to rank with confidence.", "A distortion to a lower symmetry shifts atoms by up to 0.05 Å, which is averaged out in the structure that is given.", "Without a U, the gap in r²SCAN of a compound with moments on an open d shell can be several times too narrow.", "The ground state leaves out spin–orbit coupling, which is strong on Ru, and can change or remove the moments, and with them the order and any gap."]}, "run_times": {"this_calculation": ["r²SCAN+U single point, 2 runs (60 atoms, spin-polarised): 1.8 min (12 k-points) and 9.3 min (64 k-points) on 16 vCPUs (AMD EPYC).", "r²SCAN+U relaxation, 2 runs (60 atoms, spin-polarised): 7.2 min (48 k-points, 2 steps) and 16 min (30 k-points, 11 steps) on 16 vCPUs (AMD EPYC).", "PBEsol+U single point, 3 runs (60 atoms, spin-polarised): from 54 s (12 k-points) to 4.3 min (64 k-points) on 16 vCPUs (AMD EPYC), summing to 6.4 min.", "PBEsol+U search for the lowest filling of the orbitals (60 atoms, 4 k-points, spin-polarised, light settings): 9.9 min on 16 vCPUs (Intel Xeon).", "PBEsol+U relaxation, 2 runs (60 atoms, spin-polarised): 4.5 min (48 k-points, 2 steps) and 26 min (30 k-points, 18 steps) on 16 vCPUs (AMD EPYC).", "PBEsol+U single point with band energies, 2 runs (60 atoms, 48 k-points, spin-polarised): 4.8 min (bands at 54 k-points) and 6.8 min (bands at 83 k-points) on 16 vCPUs (AMD EPYC).", "PBEsol+U DFPT Γ-point phonons, permittivity and Born charges with their ground state, unfinished (60 atoms, 36 k-points, spin-polarised): 20 h on 32 vCPUs (Intel Xeon).", "Together these used 665 vCPU-hours."]}}